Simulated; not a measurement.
{"formula": "LaSiBO5", "space_group": "P3_1", "property": "point defect", "of": {"defect": "Al on Si's site"}, "method": {"name": "r²SCAN supercell at one k-point, searched from several starting structures in PBEsol, relaxed in VASP, given its energies by single points in our DFT code, corrected for its size, and set against HSE06's band edges", "program": "VASP 6.6.1 for the supercells' structures, with our DFT code for their energies, our DFT code for the band edges and the permittivity, and pydefect 0.10.1 for the correction", "known_error": "Twenty-four acceptors' levels were 0.26 eV from measured ones on average, and mostly too deep, and localised holes were up to 0.8 eV too deep; formation energies were 0.5 eV off for Schottky and Frenkel pairs, nearly all in halides, and a like calculation of neutral oxygen vacancies was 0.8 eV off. All those tests but the oxygen vacancies' had VASP's energies for the supercells, and not our DFT code's. The cells weren't relaxed again in our DFT code, which would usually change the energies only slightly. A capture's relaxation and emission peak are more sensitive to that."}, "notes": ["Charges from +1 to −1 were calculated, in a supercell of 72 atoms whose images lie 9.6 Å apart. There, at one mean-value k-point, away from Γ, VASP relaxed ten defect structures with PBEsol, and then, with r²SCAN, the best at each charge that the defect held. A relaxation stops, often at its first step in the second functional, once it is predicted to gain under 4 meV more in the first or 8 meV in the second, and that gain is counted. One that runs out of steps may have up to 50 meV left. The size correction (after Kumagai and Oba) uses a static permittivity of 10.4 to 11.8 by axis.", "The remaining notes are on the crystal's structure and ground state.", "The gap in r²SCAN is typically 20 to 30% too narrow, by our tests."], "caution": "Some of these results are doubtful; see the notes after them.", "structure": {"cell": {"a": 6.89, "c": 6.738}, "sites": [["La", "3a", -0.0008, 0.4093, 0], ["Si", "3a", -0.002, 0.4135, 0.5016], ["B", "3a", 0.1011, 0.1133, 0.3123], ["O", "3a", -0.0513, 0.9476, 0.4518], ["O", "3a", 0.1348, 0.6068, 0.6611], ["O", "3a", 0.1532, 0.3465, 0.361], ["O", "3a", 0.3324, 0.1414, 0.3137], ["O", "3a", 0.5458, 0.3987, 0.6716]], "relaxed_in": "r²SCAN", "starting_structure": "a measured one from the Crystallography Open Database"}, "values": {"host_band_gap_eV": 7.18, "stable_charges": [0, -1], "further_charges_may_be_stable": true, "transition_levels": [{"charges": "0/-1", "above_valence_band_eV": 1.2, "below_conduction_band_eV": 5.97, "kind": "hole localised at the defect"}], "formation_energy_with_fermi_level_at_valence_band_top_eV": {"+1": null, "0": 1.96, "-1": 3.16}, "formation_energy_with_fermi_level_in_mid_gap_eV": -0.43, "growth_for_these_energies": {"favours_the_defect": "most", "chemical_potentials_from_elements_at_0_K_eV": {"Al": -6.62, "Si": -7.07}, "in_equilibrium_with": ["O₂ gas at 1000 K and 1 bar", "solid Al₂O₃ from the Materials Project", "solid LaBO₃ from the Materials Project"]}, "unpaired_electrons": {"0": 1, "-1": 0}, "capture_of_a_carrier": {"charge_before": 0, "captures": "electron", "zero_phonon_line_eV": 5.97, "relaxation_energy_eV": 1.37, "mean_phonon_energy_meV": 58, "huang_rhys_factor": 23.5, "classical_barrier_to_nonradiative_capture_eV": 3.89, "emission_peak_if_radiative_eV": 4.61, "emission_width_at_300_K_eV": 0.74}}, "ground_state": {"method": "r²SCAN", "program": "our DFT code", "energy_above_hull_meV_per_atom": 0, "magnetic_order": "none"}, "notes_on_the_results": {"notes": ["Aligned by the mean electrostatic potential, HSE06's valence-band top lies 0.86 eV below r²SCAN's, and its conduction-band bottom 1.05 eV above r²SCAN's, whose gap is 5.28 eV with the supercell's settings. Unless it is said below, a deep level stays put while those edges move, so its depth changes by that edge's shift.", "The formation energies and levels are from single points in our DFT code with r²SCAN, at the same k-point, on the structures that VASP relaxed: the perfect cell's and the defect's at charges of +1 and −1, and also as the trapped hole distorts it. The elements' energies are our DFT code's too, as the chemical potentials are. The structures, the spins, the orbitals that decide which states count and the relaxation that follows a capture are VASP's. So are r²SCAN's own gap and band edges above, and the energy by which the perfect crystal traps a carrier, which therefore compares only roughly with the energies here.", "At the level (0/−1) the hole is localised on a single O (one with 1 Al and 2 La neighbours). Its energy is taken from the orbital that it empties, in the distorted cell with that orbital filled, since r²SCAN would spread it out, and moves with the valence-band top from r²SCAN to HSE06. It isn't known whether the defect can turn positive, since no starting structure put a second hole into the first one's distortion.", "At a charge of −1, it has 4 O at 1.72 to 1.78 Å, where Si had 4 O at 1.60 to 1.66 Å. At a charge of 0 the defect has the localised hole. 81% of its orbital is on one O. The O's bond to Al, of 1.72 Å, lengthens by 0.06 Å, and its 2 bonds to La, of 2.29 to 2.44 Å, lengthen by between 0.18 and 0.24 Å. The O moves 0.18 Å relative to those neighbours.", "At a charge of +1 it or the atoms near it can rearrange, but the best such structure that was found didn't come out stable: it has 4 O at 1.69 to 1.76 Å, where Si had 4 O at 1.60 to 1.66 Å, and 2 O atoms have moved 0.7 to 1.0 Å off their sites, and two O have formed a bond of 1.56 Å.", "At a charge of 0 the defect can capture an electron from the conduction-band bottom, which frees 5.97 eV. The atoms then move, by 3.5 amu^½ Å in mass-weighted distance, and give 1.37 eV to phonons, so the emission peaks at 4.61 eV. Of that relaxation, 0.47 eV is the correction for the cell's size, mostly for the ions' polarisation beyond it. The motion and its forces are only those within the cell. By the forces that set off that motion, the phonons' mean energy is 58 meV, and so the Huang–Rhys factor is 23. That makes the band 0.66 eV wide at half its height in the cold, and 0.74 eV at 300 K. The two states' parabolas cross 3.9 eV up, which is the classical barrier to capture without light. Any error in HSE06's gap passes into these energies. Stiff modes rule the phonons' mean energy, so the Huang–Rhys factor is a lower bound. In our tests in GaN, this method's emission peaks were 0.15 to 0.9 eV too low.", "Much of the conduction-band bottom lies on La, whose 4f levels r²SCAN misplaces, so the defect's levels are less sure than usual.", "By this method a hole also traps itself in the perfect crystal, by 0.99 eV, so no more than the rest of its depth binds it to the defect.", "O₂ is taken as no richer than at 1000 K and 1 bar, and all else is at 0 K. With the Fermi level less than 4.02 eV below the conduction-band bottom its energy is below zero, so it would form until it had pushed the Fermi level back.", "Only the nearest neighbours are listed, so longer bonds may be left out. HSE06 often makes so wide a gap too narrow, by a few tenths of an eV or, in the widest, by over 2 eV, so levels may lie further from one edge or both than is given, and one just inside the true gap may be missed. The edges' error also passes into the formation energies of charged states, and of those with a shallow or localised carrier.", "With two or more holes, this defect may have a lower structure than the search found, since two O atoms can then bond, and not every pair was tried. So the values that this is likeliest to change aren't given, and the others are for the structures that were found.", "The remaining notes are on the crystal's structure and ground state.", "The crystal's relaxation moved far from the starting structure."]}, "run_times": {"this_property": ["Our DFT code, r²SCAN single point (24 atoms, 4×4×4 k-mesh): 14 s on 4 vCPUs (AMD EPYC).", "Our DFT code, HSE06 single point with band energies (24 atoms, 18 k-points, bands at 6 k-points): 1.7 min on 16 vCPUs (AMD EPYC).", "Our DFT code, r²SCAN single point with band energies (24 atoms, 81 k-points, bands at 4 k-points): 20 s on 4 vCPUs (AMD EPYC).", "Our DFT code, r²SCAN DFPT Γ-point phonons, permittivity and Born charges with their ground state (24 atoms, 4×4×4 k-mesh, further k-points of its own for the field's response): 64 s on 16 vCPUs (AMD EPYC).", "pydefect, finite-size charge corrections, 17 runs: 2 to 3 s each on 4 vCPUs, summing to 44 s.", "Our DFT code, r²SCAN single point, 4 runs (72 atoms, 1 k-point): from 17 s to 22 s (both of those: charged cell) on 4 vCPUs (Intel Xeon), summing to 77 s.", "Our DFT code, r²SCAN single point with band energies (24 atoms, 81 k-points, bands at 13 k-points): 22 s on 4 vCPUs (Intel Xeon).", "Its runs, timed or not, include those on the perfect crystal, and any on an element, but not those behind its hull of competing phases."]}}